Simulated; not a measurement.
{"formula": "CsNdS2", "space_group": "P6_3/mmc", "property": "orbital make-up of the electronic states", "method": {"name": "r²SCAN+rVV10, with Löwdin's projections of the states", "program": "our DFT code", "known_error": "In our tests on 61 crystals, our DFT code and VASP agreed within 0.05 eV on a centre and 1 point on a share nine times in ten, but another choice of orbitals often changes a share by 10 to 60% of itself, and typically moves a centre by 0.1 eV, or by 0.3 for an early metal's d and 0.7 for a metal's p."}, "notes": ["Our DFT code projects the states on free atoms' orbitals, made orthogonal by Löwdin's method, and our own script averages over energy, so counts and shares are approximate.", "A shell's centre is the mean energy of the middle 80% of its filled states, over all its element's atoms, and its marks are the means around their 10% and 90% points. Its count includes its share of the bonds, so a formally empty shell has one too.", "Energies are from the valence-band top, and states are counted down to −17 eV. A shell may have gaps between its marks, so its centre is a mean and needn't be a level. Weight in a distant band can pull a mark far out, and the centre too.", "The shares of the highest filled and the lowest empty state are means over any states that are degenerate with them. Those within 0.3 eV can differ, since a flatter band nearby can outweigh that state.", "The rest of the states lies in shells that aren't named, such as most elements' outer s, or in no orbital, as between the atoms. Most metals' empty p shells aren't projected on, so their neighbours' counts and shares take in part of that weight.", "The empty d shell of Cs isn't projected on, so the other atoms' shares take in part of that weight.", "The d shell of Nd is wide enough to take in part of the neighbours' states, so its weight in the filled states can be too high.", "These states are calculated without spin–orbit coupling, which would split Cs 5p.", "The remaining notes are on the crystal's structure and ground state.", "Nd is calculated as trivalent, with its 4f electrons held in the core, so their moment and levels are left out. Its PAW file is pslibrary's, regenerated with an added f projector that was set by agreement with VASP.", "The gap in r²SCAN+rVV10 is usually too narrow, but the 4f levels that are left out, above all Pr's and Tb's, can really lie inside a wide gap, and make the real one narrower still."], "structure": {"cell": {"a": 4.204, "c": 16.089}, "sites": [["Cs", "2c", "1/3", "2/3", 0.25], ["Nd", "2a", 0, 0, 0], ["S", "4f", "1/3", "2/3", 0.5946]], "relaxed_in": "r²SCAN+rVV10", "starting_structure": "a calculated one from the Materials Project"}, "values": {"filled_shells": {"Cs 5p": {"electrons_per_atom": 6.0, "centre_eV": -7.69, "lower_mark_eV": -8.2, "upper_mark_eV": -7.4}, "Nd 5d": {"electrons_per_atom": 1.8, "centre_eV": null, "lower_mark_eV": null, "upper_mark_eV": -0.9}, "S 3p": {"electrons_per_atom": 4.9, "centre_eV": -1.13, "lower_mark_eV": -2.0, "upper_mark_eV": -0.3}}, "shares_within_0.3_eV_of_the_valence_band_top_percent": {"S 3p": 94, "Nd 5d": 2, "the rest": 4}, "shares_within_0.3_eV_of_the_conduction_band_bottom_percent": {"Nd 5d": 68, "S 3p": 7, "the rest": 25}, "shares_of_the_highest_filled_state_percent": {"S 3p": 98, "the rest": 2}, "shares_of_the_lowest_empty_state_percent": {"Nd 5d": 68, "S 3p": 5, "the rest": 27}}, "ground_state": {"method": "r²SCAN+rVV10", "program": "our DFT code", "energy_above_hull_meV_per_atom": 0, "magnetic_order_without_4f_moments": "none"}, "notes_on_the_results": {"notes": ["Part of Nd 5d lies far down, among the s bands, which pull its lower mark down to −10.5 eV, and can pull its centre too, which comes out at −2.37 eV, so neither is given as a value.", "The highest energy at which Cs 5p holds most of the states is −7.33 eV, and the next band begins 4.75 eV above that."]}, "run_times": {"this_property": ["Our DFT code, r²SCAN+rVV10 single point with density of states (8 atoms, 147 k-points, 900-point k-mesh for the density of states): 16 s on 16 vCPUs (AMD EPYC)."]}}